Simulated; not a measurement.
{"formula": "PrCd", "space_group": "Pm-3m", "property": "surface energy and work function", "of": {"face": "(1 1 0)", "termination": "PrCd, with PrCd at 2.74 Å beneath it as cut"}, "method": {"name": "r²SCAN on a slab", "program": "our DFT code", "known_error": "In our r²SCAN tests on four faces of Fe and Ni, work functions were 0.25 to 1.0 eV too low, and Fe's mean surface energy matched measurement; other magnets' are untested."}, "notes": ["The slab was started in the crystal's magnetic order, and no other was tried at the face.", "The surface stress is rough: in our test on one face of a metal, it went from 0.8 to 1.9 N/m with the mesh and the thickness.", "The cut breaks 18.9 Pr–Cd (3.35 Å) and 9.4 Pr–Pr (3.87 Å) bonds per nm², for the two new faces together.", "The slab is bare and stoichiometric. A learned potential (PET-OMat) chose its cut and starting positions, from which r²SCAN relaxed it. A reconstruction may have been missed, and no other thickness was tried.", "The remaining notes are on the crystal's structure and ground state.", "Pr is calculated as trivalent, with its 4f electrons held in the core, so their moment and levels are left out. Its PAW file is pslibrary's, regenerated with an added f projector that was set by agreement with VASP."], "caution": "The crystal's structure or ground state is in some doubt; see the notes after the results.", "values": {"surface_energy_J_per_m2": 0.86, "work_function_eV": 3.27, "tensile_surface_stress_averaged_over_directions_N_per_m": 1.0, "outer_atoms_move_out_from_slab_middle_A": {"Pr": 0.04, "Cd": -0.15}}, "structure": {"cell": {"a": 3.871}, "sites": [["Pr", "1a", 0, 0, 0], ["Cd", "1b", 0.5, 0.5, 0.5]], "relaxed_in": "r²SCAN", "starting_structure": "a measured one from the Crystallography Open Database", "slab": {"atoms": 12, "thickness_A": 16.4, "surface_cell": {"a": 3.87, "b": 5.47, "gamma": 90.0}}}, "ground_state": {"method": "r²SCAN", "program": "our DFT code", "energy_above_hull_meV_per_atom": 0, "magnetic_order_without_4f_moments": "ferromagnetic"}, "notes_on_the_results": {"notes": ["The remaining notes are on the crystal's structure and ground state.", "DFT often gives a metal weak moments, outside its 4f shells, that the real one lacks, so this one's may not be real. In the real crystal, ordered 4f spins can induce such weak moments, and set their order."]}, "run_times": {"this_property": ["The learned potential PET-OMat, first guess at the structure, which DFT may not use (2 atoms): 8 s on 4 vCPUs (AMD EPYC).", "The learned potential PET-OMat, screening and relaxations of candidate slabs, 3 runs (at most 96 atoms): from 20 s (1 face) to 30 s (8 faces) on 16 vCPUs, summing to 72 s.", "Our DFT code, r²SCAN relaxation in a fixed cell, 4 runs (spin-polarised, cell with vacuum, 4 steps): from 27 s (8 atoms, 100 k-points) to 2.2 min (28 atoms, 28 k-points) on 16 vCPUs (AMD EPYC), summing to 3.7 min.", "Our DFT code, r²SCAN single point, 3 runs (spin-polarised, cell with vacuum): from 40 s (12 atoms, 140 k-points) to 2.6 min (28 atoms, 60 k-points) on 16 vCPUs (AMD EPYC), summing to 4.2 min.", "Our DFT code, r²SCAN single point, 5 runs (spin-polarised): from 20 s (2 atoms, 3,332 k-points) to 1.9 min (4 atoms, 1,740 k-points) on 4 vCPUs (AMD EPYC), summing to 5.3 min.", "Together these used 2.8 vCPU-hours.", "These runs were for 4 cuts of its faces together."]}}